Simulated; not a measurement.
{"formula": "Fr2LiScF6", "space_group": "Fm-3m", "property": "refractive index and optical absorption", "method": {"name": "r²SCAN by independent particles, moved to HSE06's gap, without excitons, local fields, phonons or spin–orbit coupling", "program": "dft", "known_error": "In our tests on 54 crystals with direct gaps over 1.2 eV, it missed the refractive index measured below the gap by 3% on average, while Abbe numbers were about a quarter too high, and absorption near the edge was often only half the measured."}, "notes": ["The onsets rest on HSE06's gap, which is too narrow in such halides, and leave out excitons, which lower a real edge and so take back part of that error. In our tests on five, that gap lay from 1.5 eV under the measured edge of absorption to 0.3 above it.", "The remaining notes are on the crystal's structure and ground state.", "Nearly all the compounds of Fr from which the hull is built are copies of like elements' compounds, so a missing competing phase is likelier than usual.", "The gap of a halide in r²SCAN is typically 25 to 35% too narrow, by our tests.", "With spin–orbit coupling a gap in r²SCAN is usually too narrow, so it needn't be nearer the real one than the gap without."], "caution": "Some of these results are doubtful; see the notes after them.", "values": {"refractive_index_at_long_wavelengths": 1.57, "electronic_permittivity": 2.46, "refractive_index_at_589_nm": 1.58, "abbe_number": 85, "onset_of_direct_absorption_at_1_per_μm_eV": 8.81, "onset_above_band_gap_eV": 0.0, "onset_of_direct_absorption_at_10_per_μm_eV": 8.89, "direct_absorption_at_589_nm_per_μm": 0, "efficiency_of_an_ideal_solar_cell_0.5_μm_thick_by_direct_absorption_percent": 0.0}, "structure": {"cell": {"a": 8.818}, "sites": [["Fr", "8c", 0.25, 0.25, 0.25], ["Li", "4a", 0, 0, 0], ["Sc", "4b", 0.5, 0.5, 0.5], ["F", "24e", 0.2677, 0, 0]], "relaxed_in": "r²SCAN", "starting_structure": "a guess, made by putting other elements into another crystal's structure, with its cell estimated from like compounds, by learned potentials and a fit to DFT's volumes"}, "ground_state": {"method": "r²SCAN", "program": "dft", "energy_above_hull_meV_per_atom": 50, "magnetic_order": "none"}, "notes_on_the_results": {"notes": ["Every transition is moved up by 1.62 eV, which makes the least direct gap 8.81 eV, as in HSE06. That is also its band gap.", "The transition across r²SCAN's least direct gap, at Γ, is weak: its Kane energy 2|p|²/m is 0.13 eV, as a mean over polarisations. Several states lie at each end, and the Kane energy is summed over those at one end. The first transition at that point whose mean Kane energy is 1 eV or more lies 0.72 eV higher. But absorption is strong just above that gap, so the transition across the least direct gap doesn't describe the edge.", "Up to 16 eV, the mean ε₂, smoothed by 0.1 eV, has peaks of 2.8 at 9.6 eV, 4.8 at 11.9 eV and 4.2 at 15.0 eV.", "Spin–orbit coupling, which is left out, narrows the least direct gap by 0.74 eV, and may move the onsets by as much."]}, "run_times": {"this_property": ["HSE06 single point with band energies (10 atoms, 3×3×3 k-mesh, bands at 4 k-points): 18 s on 16 vCPUs (Intel Xeon).", "r²SCAN single point with independent-particle optics, 2 runs (10 atoms, 5×5×5 k-mesh): 9 s (1 k-point for the optics, 31 empty bands) and 90 s (46 empty bands, k·p interpolation between the k-points) on 4 vCPUs (Intel Xeon).", "Together these used 11 vCPU-minutes."]}}